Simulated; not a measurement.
{"material": "ZnO/Mg₀.₀₆₂₅Cd₀.₁₂₅Zn₀.₈₁₂₅O on GaN(10−10)", "family": "junctions of wurtzite nitrides and oxides", "design": {"substrate": "GaN", "face": "10-10", "first": "ZnO", "second": "Mg0.0625Cd0.125Zn0.8125O"}, "junction": "ZnO/Mg₀.₀₆₂₅Cd₀.₁₂₅Zn₀.₈₁₂₅O on GaN(10−10)", "substrate": "GaN", "face": "10-10", "method": "VASP. Each layer is strained to the substrate's lattice and relaxed in r²SCAN+rVV10. Its band edges are HSE06's, plus the shift that spin–orbit coupling gives the valence edge in r²SCAN. A superlattice of the two, relaxed in r²SCAN, lines them up. An alloy's conduction edge is the centre of its lowest unfolded valley.", "check_against_measurements": {"summary": "Against ten measured wurtzite junctions, all with GaN or ZnO as one side, changes in the barrier for holes were worse than predicting none. That comes from ScAlN on GaN, which missed a second-hand value (Jin et al., 2020, as quoted by Lonergan et al., 2026) by 0.79 eV. Our DFT code gives the same barrier within 0.01, and the cause is unchecked. Scandium was left out of these rules after that was seen. The other nine missed by 0.07 on average, where their measured barriers average only 0.11 and none is over 0.25, so they miss the bar too. Of four barriers for electrons, two came out at about half the measured value, and one at over twice it. Larger barriers are unchecked, and the gaps weren't scored.", "properties": {"barrier for electrons": {"bar": "missed, with only four measured junctions against the six needed, which were 0.18 eV off on barriers that average 0.33", "least_change_taken_as_resolved": "0.35 eV"}, "barrier for holes": {"bar": "missed, with an error in a change of 0.25 eV, or 0.09 without one junction with scandium, where predicting no change has 0.17 and the bar is half of that", "least_change_taken_as_resolved": "0.35 eV"}}, "failed": {"barrier for holes, counting one junction with scandium, which was then left out of the family": "an error in a change of 0.25 eV, against a bar of 0.09 and 0.17 for predicting no change"}}, "limits": "The atoms are at rest and the interfaces abrupt. Each layer is taken as coherent and uniform, whether or not it could be grown so. This method's gaps are mostly too small, by up to about 0.3 eV in cubic III–V compounds, 0.5 in cubic II–VI ones and 0.9 in ZnO, so it can close a narrow gap that is really open. An alloy's small cell can split its top valence bands without any strain, which lifts its valence edge. The small cell also mixes the valleys, so the conduction edge can lie 0.3 eV above the cell's lowest level, and is then uncertain by about 0.1.", "definition": "A barrier is the step in energy that a carrier meets in passing from the first layer into the second, as the mean of the superlattice's two interfaces. For electrons it is the second layer's conduction edge less the first's, and for holes the first layer's valence edge less the second's.", "barriers_eV": {"HSE06": {"electrons": -0.205, "holes": -0.036}, "HSE06 with spin–orbit coupling": {"electrons": -0.205, "holes": -0.034}}, "alignment_as_calculated": "of type I, with both carriers in the second layer, though its smaller barrier is near enough to zero for the method's error to change the type", "first_layer": {"material": "ZnO", "cell": "four atoms", "unstrained_a_by_Vegards_law_A": 3.228, "mean_strain_in_plane_percent": -1.03, "strain_along_growth_axis_percent": 1.32, "mean_tensile_stress_in_plane_GPa": -1.8, "mean_bond_lengths_A": {"Zn–O": 1.965}, "band_gap_eV": {"HSE06": 2.481, "HSE06 with spin–orbit coupling": 2.475}, "HSE06_valleys_above_conduction_edge_eV": {"Γ": [0.0], "U": [4.81, 4.86, 4.81], "M": [5.31, 5.43, 5.31], "K": [6.89]}, "r2SCAN_splitting_of_top_two_valence_bands_eV": 0.074, "structure_before_relaxing": {"cell_A": [[5.181, 0.0, 0.0], [0.0, 3.182, 0.0], [0.0, -1.591, 2.813]], "symbols": ["Zn", "O", "Zn", "O"], "positions_A": [[1.295, 0.0, 1.875], [3.238, 0.0, 1.875], [3.886, 1.591, 0.938], [0.648, 1.591, 0.938]]}, "structure_after_relaxing": {"cell_A": [[5.181, 0.0, 0.0], [0.0, 3.182, 0.0], [0.0, -1.591, 2.832]], "symbols": ["Zn", "O", "Zn", "O"], "positions_A": [[1.282, 0.001, 1.894], [3.251, -0.001, 1.909], [3.872, 1.59, 0.938], [0.661, 1.592, 0.923]]}}, "second_layer": {"material": "Mg0.0625Cd0.125Zn0.8125O", "cell": "one special quasirandom structure of 32 atoms", "unstrained_a_by_Vegards_law_A": 3.275, "mean_strain_in_plane_percent": -2.45, "strain_along_growth_axis_percent": 2.97, "mean_tensile_stress_in_plane_GPa": -3.6, "mean_bond_lengths_A": {"Cd–O": 2.15, "Mg–O": 1.959, "Zn–O": 1.968}, "band_gap_eV": {"HSE06": 2.24, "HSE06 with spin–orbit coupling": 2.235}, "HSE06_valleys_above_conduction_edge_eV": {"Γ": [0.0], "U": [4.7, 4.79, 4.7], "M": [5.08, 5.25, 5.03], "K": [6.64]}, "r2SCAN_splitting_of_top_two_valence_bands_by_strain_and_the_cells_low_symmetry_eV": 0.147, "structure_before_relaxing": {"cell_A": [[10.362, 0.0, 0.0], [0.0, 6.364, 0.0], [0.0, -3.182, 5.758]], "symbols": ["Cd", "O", "Zn", "O", "Zn", "O", "Cd", "O", "Zn", "O", "Zn", "O", "Zn", "O", "Zn", "O", "Zn", "O", "Zn", "O", "Zn", "O", "Zn", "O", "Zn", "O", "Zn", "O", "Mg", "O", "Zn", "O"], "positions_A": [[1.295, 0.0, 1.919], [3.238, 0.0, 1.919], [3.886, 1.591, 0.96], [0.648, 1.591, 0.96], [1.295, -1.591, 4.798], [3.238, -1.591, 4.798], [3.886, 0.0, 3.838], [0.648, 0.0, 3.838], [1.295, 3.182, 1.919], [3.238, 3.182, 1.919], [3.886, 4.773, 0.96], [0.648, 4.773, 0.96], [1.295, 1.591, 4.798], [3.238, 1.591, 4.798], [3.886, 3.182, 3.838], [0.648, 3.182, 3.838], [6.476, 0.0, 1.919], [8.419, 0.0, 1.919], [9.067, 1.591, 0.96], [5.829, 1.591, 0.96], [6.476, -1.591, 4.798], [8.419, -1.591, 4.798], [9.067, 0.0, 3.838], [5.829, 0.0, 3.838], [6.476, 3.182, 1.919], [8.419, 3.182, 1.919], [9.067, 4.773, 0.96], [5.829, 4.773, 0.96], [6.476, 1.591, 4.798], [8.419, 1.591, 4.798], [9.067, 3.182, 3.838], [5.829, 3.182, 3.838]]}, "structure_after_relaxing": {"cell_A": [[10.362, 0.0, 0.0], [0.0, 6.364, 0.0], [0.0, -3.182, 5.841]], "symbols": ["Cd", "O", "Zn", "O", "Zn", "O", "Cd", "O", "Zn", "O", "Zn", "O", "Zn", "O", "Zn", "O", "Zn", "O", "Zn", "O", "Zn", "O", "Zn", "O", "Zn", "O", "Zn", "O", "Mg", "O", "Zn", "O"], "positions_A": [[1.236, 0.006, 1.997], [3.404, -0.003, 1.82], [3.92, 1.625, 0.925], [0.574, 1.717, 0.888], [1.21, -1.62, 4.91], [3.175, -1.712, 4.976], [3.919, -0.024, 3.882], [0.587, 0.001, 4.031], [1.281, 3.184, 1.954], [3.276, 3.178, 1.979], [3.918, 4.731, 0.929], [0.582, 4.655, 0.887], [1.223, 1.617, 4.909], [3.192, 1.686, 4.969], [3.835, 3.176, 3.876], [0.672, 3.179, 3.831], [6.499, -0.008, 1.923], [8.489, 0.005, 1.978], [8.986, 1.626, 0.955], [5.9, 1.604, 0.922], [6.493, -1.621, 4.872], [8.455, -1.614, 4.9], [8.976, 0.014, 3.905], [6.098, 0.01, 3.85], [6.433, 3.191, 1.991], [8.4, 3.19, 2.007], [8.996, 4.752, 0.951], [5.897, 4.76, 0.916], [6.49, 1.618, 4.88], [8.435, 1.63, 4.905], [9.06, 3.182, 3.865], [5.821, 3.174, 3.872]]}}, "superlattice_before_relaxing": {"cell_A": [[10.362, 0.0, 0.0], [0.0, 6.364, 0.0], [0.0, 0.0, 23.012]], "symbols": ["Zn", "O", "Zn", "O", "Zn", "O", "Zn", "O", "Zn", "O", "Zn", "O", "Zn", "O", "Zn", "O", "Zn", "O", "Zn", "O", "Zn", "O", "Zn", "O", "Zn", "O", "Zn", "O", "Zn", "O", "Zn", "O", "Zn", "O", "Zn", "O", "Zn", "O", "Zn", "O", "Zn", "O", "Zn", "O", "Zn", "O", "Zn", "O", "Zn", "O", "Zn", "O", "Zn", "O", "Zn", "O", "Zn", "O", "Zn", "O", "Zn", "O", "Zn", "O", "Cd", "O", "Zn", "O", "Zn", "O", "Cd", "O", "Zn", "O", "Zn", "O", "Zn", "O", "Zn", "O", "Zn", "O", "Zn", "O", "Zn", "O", "Zn", "O", "Zn", "O", "Zn", "O", "Mg", "O", "Zn", "O", "Cd", "O", "Zn", "O", "Zn", "O", "Cd", "O", "Zn", "O", "Zn", "O", "Zn", "O", "Zn", "O", "Zn", "O", "Zn", "O", "Zn", "O", "Zn", "O", "Zn", "O", "Zn", "O", "Mg", "O", "Zn", "O"], "positions_A": [[1.282, 0.001, 1.894], [3.251, 6.363, 1.909], [3.872, 1.59, 0.938], [0.661, 1.592, 0.923], [1.282, 4.774, 4.727], [3.251, 4.772, 4.742], [3.872, 6.363, 3.771], [0.661, 0.001, 3.756], [1.282, 3.183, 7.559], [3.251, 3.181, 7.574], [3.872, 4.772, 6.603], [0.661, 4.774, 6.588], [1.282, 1.592, 10.392], [3.251, 1.59, 10.407], [3.872, 3.181, 9.436], [0.661, 3.183, 9.421], [1.282, 3.183, 1.894], [3.251, 3.181, 1.909], [3.872, 4.772, 0.938], [0.661, 4.774, 0.923], [1.282, 1.592, 4.727], [3.251, 1.59, 4.742], [3.872, 3.181, 3.771], [0.661, 3.183, 3.756], [1.282, 0.001, 7.559], [3.251, 6.363, 7.574], [3.872, 1.59, 6.603], [0.661, 1.592, 6.588], [1.282, 4.774, 10.392], [3.251, 4.772, 10.407], [3.872, 6.363, 9.436], [0.661, 0.001, 9.421], [6.463, 0.001, 1.894], [8.432, 6.363, 1.909], [9.054, 1.59, 0.938], [5.842, 1.592, 0.923], [6.463, 4.774, 4.727], [8.432, 4.772, 4.742], [9.054, 6.363, 3.771], [5.842, 0.001, 3.756], [6.463, 3.183, 7.559], [8.432, 3.181, 7.574], [9.054, 4.772, 6.603], [5.842, 4.774, 6.588], [6.463, 1.592, 10.392], [8.432, 1.59, 10.407], [9.054, 3.181, 9.436], [5.842, 3.183, 9.421], [6.463, 3.183, 1.894], [8.432, 3.181, 1.909], [9.054, 4.772, 0.938], [5.842, 4.774, 0.923], [6.463, 1.592, 4.727], [8.432, 1.59, 4.742], [9.054, 3.181, 3.771], [5.842, 3.183, 3.756], [6.463, 0.001, 7.559], [8.432, 6.363, 7.574], [9.054, 1.59, 6.603], [5.842, 1.592, 6.588], [6.463, 4.774, 10.392], [8.432, 4.772, 10.407], [9.054, 6.363, 9.436], [5.842, 0.001, 9.421], [1.236, 0.006, 13.327], [3.404, 6.361, 13.15], [3.92, 1.625, 12.255], [0.574, 1.717, 12.218], [1.21, 4.744, 16.24], [3.175, 4.652, 16.306], [3.919, 6.34, 15.212], [0.587, 0.001, 15.361], [1.281, 3.184, 13.284], [3.276, 3.178, 13.309], [3.918, 4.731, 12.259], [0.582, 4.655, 12.217], [1.223, 1.617, 16.239], [3.192, 1.686, 16.299], [3.835, 3.176, 15.206], [0.672, 3.179, 15.161], [6.499, 6.356, 13.253], [8.489, 0.005, 13.308], [8.986, 1.626, 12.285], [5.9, 1.604, 12.252], [6.493, 4.743, 16.202], [8.455, 4.75, 16.23], [8.976, 0.014, 15.235], [6.098, 0.01, 15.18], [6.433, 3.191, 13.321], [8.4, 3.19, 13.337], [8.996, 4.752, 12.281], [5.897, 4.76, 12.246], [6.49, 1.618, 16.21], [8.435, 1.63, 16.235], [9.06, 3.182, 15.195], [5.821, 3.174, 15.202], [1.236, 3.188, 19.168], [3.404, 3.179, 18.991], [3.92, 4.807, 18.097], [0.574, 4.899, 18.059], [1.21, 1.562, 22.081], [3.175, 1.47, 22.148], [3.919, 3.158, 21.053], [0.587, 3.183, 21.202], [1.281, 0.002, 19.125], [3.276, 6.36, 19.151], [3.918, 1.549, 18.101], [0.582, 1.473, 18.058], [1.223, 4.799, 22.08], [3.192, 4.868, 22.14], [3.835, 6.358, 21.047], [0.672, 6.361, 21.002], [6.499, 3.174, 19.094], [8.489, 3.187, 19.149], [8.986, 4.808, 18.126], [5.9, 4.786, 18.093], [6.493, 1.561, 22.043], [8.455, 1.568, 22.071], [8.976, 3.196, 21.076], [6.098, 3.192, 21.021], [6.433, 0.009, 19.162], [8.4, 0.008, 19.178], [8.996, 1.57, 18.122], [5.897, 1.578, 18.087], [6.49, 4.8, 22.051], [8.435, 4.812, 22.076], [9.06, 0.0, 21.036], [5.821, 6.356, 21.043]]}, "superlattice_after_relaxing": {"cell_A": [[10.362, 0.0, 0.0], [0.0, 6.364, 0.0], [0.0, 0.0, 23.012]], "symbols": ["Zn", "O", "Zn", "O", "Zn", "O", "Zn", "O", "Zn", "O", "Zn", "O", "Zn", "O", "Zn", "O", "Zn", "O", "Zn", "O", "Zn", "O", "Zn", "O", "Zn", "O", "Zn", "O", "Zn", "O", "Zn", "O", "Zn", "O", "Zn", "O", "Zn", "O", "Zn", "O", "Zn", "O", "Zn", "O", "Zn", "O", "Zn", "O", "Zn", "O", "Zn", "O", "Zn", "O", "Zn", "O", "Zn", "O", "Zn", "O", "Zn", "O", "Zn", "O", "Cd", "O", "Zn", "O", "Zn", "O", "Cd", "O", "Zn", "O", "Zn", "O", "Zn", "O", "Zn", "O", "Zn", "O", "Zn", "O", "Zn", "O", "Zn", "O", "Zn", "O", "Zn", "O", "Mg", "O", "Zn", "O", "Cd", "O", "Zn", "O", "Zn", "O", "Cd", "O", "Zn", "O", "Zn", "O", "Zn", "O", "Zn", "O", "Zn", "O", "Zn", "O", "Zn", "O", "Zn", "O", "Zn", "O", "Zn", "O", "Mg", "O", "Zn", "O"], "positions_A": [[1.282, 0.001, 1.937], [3.251, 6.362, 1.958], [3.867, 1.563, 0.955], [0.64, 1.571, 0.964], [1.27, 4.768, 4.726], [3.245, 4.762, 4.745], [3.872, 6.362, 3.806], [0.642, -0.0, 3.782], [1.273, 3.182, 7.524], [3.245, 3.181, 7.548], [3.869, 4.78, 6.603], [0.648, 4.782, 6.583], [1.274, 1.617, 10.365], [3.252, 1.61, 10.395], [3.868, 3.178, 9.394], [0.646, 3.181, 9.367], [1.275, 3.182, 1.884], [3.253, 3.18, 1.891], [3.873, 4.798, 0.961], [0.646, 4.794, 0.961], [1.27, 1.596, 4.726], [3.244, 1.598, 4.745], [3.861, 3.18, 3.759], [0.654, 3.182, 3.749], [1.268, 0.0, 7.565], [3.245, 6.363, 7.581], [3.87, 1.582, 6.602], [0.648, 1.582, 6.583], [1.273, 4.746, 10.365], [3.251, 4.749, 10.391], [3.857, 6.362, 9.447], [0.66, -0.001, 9.431], [6.443, -0.005, 1.88], [8.411, 6.366, 1.901], [9.035, 1.587, 0.919], [5.842, 1.588, 0.868], [6.456, 4.767, 4.722], [8.425, 4.77, 4.737], [9.036, 6.366, 3.762], [5.842, 0.0, 3.748], [6.456, 3.182, 7.569], [8.423, 3.183, 7.578], [9.039, 4.775, 6.604], [5.841, 4.777, 6.591], [6.453, 1.594, 10.421], [8.418, 1.593, 10.428], [9.043, 3.182, 9.446], [5.839, 3.18, 9.436], [6.445, 3.189, 1.86], [8.418, 3.188, 1.882], [9.043, 4.785, 0.913], [5.847, 4.778, 0.856], [6.457, 1.598, 4.72], [8.426, 1.598, 4.736], [9.043, 3.185, 3.748], [5.836, 3.183, 3.73], [6.455, 0.001, 7.581], [8.427, 6.365, 7.59], [9.038, 1.59, 6.604], [5.842, 1.588, 6.59], [6.454, 4.768, 10.418], [8.419, 4.771, 10.429], [9.048, 6.364, 9.458], [5.832, -0.001, 9.45], [1.205, 0.002, 13.292], [3.373, 6.361, 13.072], [3.919, 1.651, 12.234], [0.592, 1.736, 12.178], [1.231, 4.747, 16.244], [3.195, 4.669, 16.295], [3.906, 6.345, 15.142], [0.61, 0.002, 15.35], [1.287, 3.183, 13.287], [3.276, 3.181, 13.319], [3.917, 4.707, 12.229], [0.593, 4.63, 12.179], [1.244, 1.617, 16.244], [3.211, 1.675, 16.289], [3.853, 3.178, 15.211], [0.688, 3.18, 15.165], [6.515, 6.36, 13.278], [8.511, 0.001, 13.32], [9.002, 1.627, 12.304], [5.894, 1.603, 12.314], [6.497, 4.75, 16.21], [8.463, 4.75, 16.235], [8.995, 0.012, 15.25], [6.089, 0.016, 15.199], [6.448, 3.185, 13.353], [8.416, 3.183, 13.361], [9.003, 4.738, 12.306], [5.892, 4.759, 12.311], [6.502, 1.619, 16.217], [8.444, 1.626, 16.239], [9.079, 3.18, 15.213], [5.834, 3.173, 15.227], [1.235, 3.186, 19.227], [3.403, 3.181, 19.021], [3.922, 4.797, 18.095], [0.593, 4.882, 18.068], [1.218, 1.529, 22.109], [3.176, 1.448, 22.149], [3.927, 3.161, 21.096], [0.595, 3.181, 21.281], [1.301, 0.001, 19.117], [3.289, 6.362, 19.138], [3.922, 1.564, 18.099], [0.601, 1.487, 18.067], [1.234, 4.827, 22.108], [3.194, 4.892, 22.145], [3.853, 6.358, 21.031], [0.673, 6.358, 20.991], [6.505, 3.177, 19.096], [8.502, 3.184, 19.149], [9.002, 4.801, 18.126], [5.902, 4.782, 18.095], [6.499, 1.56, 22.021], [8.466, 1.561, 22.049], [8.983, 3.195, 21.073], [6.106, 3.201, 21.017], [6.438, 0.013, 19.141], [8.406, 0.006, 19.156], [9.012, 1.569, 18.12], [5.902, 1.589, 18.084], [6.505, 4.814, 22.025], [8.449, 4.817, 22.053], [9.064, 0.001, 21.006], [5.835, 6.358, 21.017]]}, "run_times": ["r²SCAN+rVV10 relaxation of a strained layer in VASP, 2 runs (4 to 32 atoms): 139 to 2,790 s each on 16 vCPUs (AMD EPYC, Intel Xeon).", "r²SCAN and HSE06 levels of a strained layer in VASP, 2 runs (4 to 32 atoms): 332 to 3,556 s each on 16 vCPUs (AMD EPYC).", "r²SCAN levels of a strained layer, without and with spin–orbit coupling, in VASP, 2 runs (4 to 32 atoms): 54 to 1,592 s each on 16 vCPUs (Intel Xeon).", "r²SCAN relaxation of the superlattice in VASP (128 atoms): 1,758 s on 60 vCPUs (AMD EPYC)."]}